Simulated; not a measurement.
{"formula": "RuSb2", "space_group": "Pnnm", "property": "sound speeds, the Debye temperature, and rough estimates of the thermal conductivity", "method": {"name": "Christoffel's equation for sound, starting from the crystal as relaxed in rVV10", "program": "VASP 6.6.1", "run_in": "rVV10", "by_quantity": ["Debye temperature, longitudinal speed of sound, transverse speed of sound: rVV10, from the elastic constants"], "in_general": "The elastic constants, from strained cells in the ground state's own method, give the speeds and the Debye temperature. Cahill's model gives the conductivity of a glass, and Slack's formula a rough one for the crystal, with no scattering calculated and the anharmonicity guessed from Poisson's ratio. In our test on 51 measured crystals, with r²SCAN's elastic constants, Slack's was typically off by a factor of 2.6, either way. The ground state's own program gives the stresses. Our own scripts fit the elastic constants to them, and apply the published formulas."}, "values": {"longitudinal_sound_speed_of_a_polycrystal_in_km/s": 4.9, "shear_sound_speed_of_a_polycrystal_in_km/s": 2.93, "Debye_mean_of_the_sound_speeds_in_km/s": 3.2, "highest_sound_speed_in_any_direction_in_km/s": 5.52, "lowest_sound_speed_in_any_direction_in_km/s": 2.25, "acoustic_impedance_of_a_polycrystal_in_MRayl": 41.3, "Debye_temperature_from_the_elastic_constants_in_K": 337, "least_lattice_thermal_conductivity_at_300_K_by_Cahill's_model_in_W/(m_K)": 0.69, "lattice_thermal_conductivity_at_300_K_by_Slack's_formula_in_W/(m_K)": 21.5}, "structure": {"cell": {"a": 6.078, "b": 6.832, "c": 3.27}, "sites": [["Ru", "2a", 0, 0, 0], ["Sb", "4g", 0.182, 0.3582, 0]], "relaxed_in": "rVV10", "starting_structure": "a measured one from the Crystallography Open Database"}, "notes_on_the_results": {"notes": ["Sound, from the elastic constants by VASP's rVV10: in a polycrystal 4.90 km/s lengthwise and 2.93 in shear, from a bulk modulus of 106 GPa, a shear modulus of 72.1 GPa and a density of 8.43 g/cm³. Its acoustic impedance is 41.3 MRayl.", "The three waves' speeds in km/s are 4.96, 3.47 and 3.15 along a; 5.42, 3.47 and 2.25 along b; 4.53, 3.15 and 2.25 along c. Over all directions they range from 2.25 to 5.52.", "Debye temperature: 337 K, from a mean speed of 3.20 km/s, which is over the single crystal's directions and weights the slowest waves most.", "Cahill's model gives 0.69 W/(m K) at 300 K for the conductivity that its lattice would have as a glass, which is roughly the least that it could have.", "Slack's formula gives 21 W/(m K) at 300 K, for 6 atoms in the primitive cell and a Grüneisen parameter of 1.38, which is only guessed from Poisson's ratio, 0.22. No scattering of phonons was calculated."]}, "run_times": {"this_calculation": ["The learned potential PET-OMat, finite-difference Hessian to precondition DFT's relaxation, 6 runs (6 atoms): 8 to 10 s each on 4 vCPUs, summing to 50 s.", "VASP, rVV10 relaxation in a fixed cell for the elastic constants, 6 runs (6 atoms, 2,310 k-points, 3 steps): 12 to 54 min each on 16 vCPUs, summing to 2.5 h.", "Together these used 40 vCPU-hours."]}}